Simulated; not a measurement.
{"formula": "MoPt2Si3", "space_group": "Pmc2_1", "property": "relaxed structure and formation energy", "method": {"name": "r²SCAN", "program": "our DFT code", "known_error": "On alloys and other crystals with few anions or none in our tests, it missed measured formation enthalpies by 0.05 eV per atom and volumes by 1.5% on average."}, "notes": ["A learned potential took the relaxation's first steps, and DFT finished it. No distortion of lower symmetry was looked for, except any that an order of spins or orbitals brings, so the crystal may be unstable against one.", "The values with spin–orbit coupling rest on a further run, with no atom moved. All the others leave it out. In our tests on six compounds, our DFT code and VASP differed by 0.01 eV per atom on average in the coupling's effect on the formation energy.", "The hull is built from a list of measured and predicted phases of these elements, in the same method. Most of those were relaxed by a learned potential and then loosely by DFT, which in a few left the potential's cell as it was.", "In our tests the cohesive energies of 22 transition metals missed by 0.4 eV per atom on average, and a compound carries its elements' errors in proportion.", "The states at the Fermi level are averaged over about 0.1 eV.", "A label such as Pt1 counts that element's sites, in the structure's order.", "The formation energy is relative to bcc Mo, fcc Pt and diamond Si.", "Our list of phases has no other structure of this formula, so none was compared."], "values": {"formation_energy_eV_per_atom": -0.646, "energy_above_hull_meV_per_atom": 0, "cohesive_energy_eV_per_atom": 5.81, "band_gap_eV": 0.0, "states_at_fermi_level_per_eV_per_atom": 0.18, "unenhanced_sommerfeld_coefficient_mJ_per_K2_per_mol_of_atoms": 0.43, "density_g_per_cm3": 10.73, "volume_Å3_per_atom": 14.71, "magnetic_order": "none", "formation_energy_with_spin_orbit_eV_per_atom": -0.629, "band_gap_with_spin_orbit_eV": 0.0, "states_at_fermi_level_with_spin_orbit_per_eV_per_atom": 0.19, "dimensions_of_bonding": 3, "is_polar": true, "nearest_neighbours_Å": {"Pt–Si": 2.39, "Mo–Si": 2.53}, "neighbours": {"Mo": "7 Si (4 at 2.53, 2 at 2.57 and 1 at 2.61 Å), 3 Pt (1 at 2.92 and 2 at 2.94 Å) and 2 Mo at 3.36 Å", "Pt1": "5 Si (1 at 2.39, 2 at 2.41 and 2 at 2.53 Å), 3 Mo (1 at 2.92 and 2 at 2.94 Å) and 2 Pt at 2.93 Å", "Pt2": "6 Si at 2.42 to 2.73 Å and 4 Pt (2 at 2.80 and 2 at 2.93 Å)", "Si1": "5 Pt (1 at 2.39, 2 at 2.42 and 2 at 2.73 Å), 1 Mo at 2.61 Å and 2 Si at 2.70 Å", "Si2": "2 Pt at 2.41 Å and 4 Mo at 2.53 Å", "Si3": "4 Pt (1 at 2.48, 1 at 2.52 and 2 at 2.53 Å), 2 Mo at 2.57 Å and 2 Si at 2.70 Å"}, "lowest_mixture_of_other_formulas": [{"formula": "MoPt3Si4", "space_group": "Pnma", "share_of_atoms": 0.889, "formation_energy_eV_per_atom": -0.659, "structure_is_from": "the Materials Project"}, {"formula": "Mo5Si3", "space_group": "I4/mcm", "share_of_atoms": 0.064, "formation_energy_eV_per_atom": -0.399, "structure_is_from": "the Materials Project"}, {"formula": "MoSi2", "space_group": "I4/mmm", "share_of_atoms": 0.048, "formation_energy_eV_per_atom": -0.471, "structure_is_from": "the Materials Project"}], "energy_above_that_mixture_meV_per_atom": -13}, "measured": ["Measured at 293 K: a = 3.484 Å, b = 9.151 Å and c = 5.483 Å (Joubert et al., Journal of Solid State Chemistry, 2009; COD 1563776). The relaxed volume is 1.0% larger. In the measured cell, the relaxed fractional coordinates put every atom within 0.05 Å of its measured place.", "Measured: volume 14.57 Å³/atom (293 K, diffraction)."], "structure": {"cell": {"a": 3.486, "b": 9.205, "c": 5.501}, "sites": [["Mo", "2a", 0, 0.1051, 0], ["Pt", "2a", 0, 0.2148, 0.4988], ["Pt", "2b", 0.5, 0.4705, 0.5001], ["Si", "2a", 0, 0.3729, 0.1553], ["Si", "2b", 0.5, 0.0649, 0.3277], ["Si", "2b", 0.5, 0.2783, 0.816]], "relaxed_in": "r²SCAN", "before_relaxation": {"source": "a measured one from the Crystallography Open Database", "space_group": "Pmc2_1", "cell": {"a": 3.484, "b": 9.151, "c": 5.483}, "sites": [["Mo", "2a", 0, 0.105, 0], ["Pt", "2a", 0, 0.2148, 0.4973], ["Pt", "2b", 0.5, 0.468, 0.5003], ["Si", "2a", 0, 0.369, 0.1521], ["Si", "2b", 0.5, 0.0672, 0.3327], ["Si", "2b", 0.5, 0.2782, 0.8181]]}}, "notes_on_the_results": {"notes": ["The relaxed crystal is itself among the listed phases, one from the Materials Project, and the Materials Project or the COD lists a sample in its space group.", "No lower state came from starting with parallel spins."]}, "run_times": {"relaxation_and_ground_state": ["Our DFT code, r²SCAN single point, 5 runs (12 atoms): from 11 s (180 k-points, light settings) to 66 s (180 k-points, spin-polarised, light settings) on 4 vCPUs (AMD EPYC), summing to 2.6 min.", "Our DFT code, r²SCAN relaxation (12 atoms, 210 k-points, 8 steps): 43 s on 16 vCPUs (AMD EPYC).", "Our DFT code, r²SCAN single point with band energies (12 atoms, 240 k-points, bands at 240 k-points): 25 s on 16 vCPUs (AMD EPYC).", "Our DFT code, r²SCAN single point with density of states (12 atoms, 162 k-points, 1,296-point k-mesh for the density of states): 13 s on 16 vCPUs (AMD EPYC).", "Our DFT code, r²SCAN+SOC single point with density of states (12 atoms, 162 k-points, 1,296-point k-mesh for the density of states): 1.7 min on 16 vCPUs (AMD EPYC).", "Together these used 59 vCPU-minutes."]}}